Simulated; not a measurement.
{"material": "amorphous Ga₃₆In₃₂Zn₃₂ oxide", "nominal_atomic_percent": {"Ga": 15.38, "In": 13.68, "O": 57.26, "Zn": 13.68}, "how_its_cells_were_made": "The learned potential PET-MAD-S 1.6 cooled 6 melts of about 102 atoms (starting temperature 3100 to 3600 K) at 69 to 79 K/ps, with its pressure corrected to DFT's, to 45% of their starting temperature, and then to 300 K in a few ps. VASP, in r²SCAN+rVV10 without spin, then relaxed each glass's atoms and volume at 0 K. Springs kept the hot anions from pairing. So fast a quench leaves more disorder than a real glass has, and the composition may really crystallise or unmix.", "cell": "Number 5 of 6. One cell's values scatter about the glass's.", "atoms_in_the_cell": {"Ga": 15, "In": 13, "O": 56, "Zn": 14}, "structure": {"method": "A learned potential's quench, last relaxed in r²SCAN+rVV10 by our DFT code.", "cubic_cell_side_angstrom": 10.779, "positions_angstrom": {"Ga": [[9.64, 10.67, 9.72], [8.55, 2.19, 8.33], [9.76, 9.6, 4.15], [2.82, 10.16, 2.58], [5.56, 8.3, 7.4], [10.42, 8.89, 6.85], [8.21, 6.75, 7.25], [5.65, 3.92, 3.1], [1.83, 0.64, 10.69], [0.35, 8.87, 1.19], [4.99, 6.78, 2.62], [3.6, 0.85, 8.34], [4.86, 1.38, 0.59], [10.34, 6.38, 4.95], [9.05, 4.07, 3.1]], "In": [[3.56, 8.61, 10.73], [1.0, 5.98, 10.21], [6.15, 6.62, 10.19], [7.95, 10.4, 6.46], [3.19, 3.47, 5.53], [5.76, 9.23, 4.36], [0.86, 2.0, 3.4], [5.54, 3.33, 9.12], [0.68, 1.06, 7.12], [7.89, 2.2, 1.05], [3.35, 6.09, 8.01], [3.06, 3.54, 1.49], [7.86, 9.88, 1.86]], "O": [[9.29, 5.81, 3.55], [2.5, 7.28, 9.53], [10.12, 2.6, 7.48], [10.77, 10.19, 8.29], [8.38, 9.54, 10.56], [6.5, 0.49, 0.79], [7.71, 1.55, 5.8], [4.79, 7.31, 0.87], [9.96, 2.86, 4.12], [3.39, 0.26, 1.03], [9.36, 3.8, 1.33], [5.72, 8.57, 9.25], [0.3, 10.45, 0.23], [5.93, 9.76, 6.37], [4.11, 10.43, 3.86], [10.23, 4.61, 9.73], [1.35, 2.12, 1.11], [2.17, 8.68, 1.66], [2.89, 10.1, 9.52], [1.39, 10.77, 3.56], [9.32, 1.77, 10.1], [10.62, 7.56, 0.03], [8.89, 0.86, 2.31], [1.2, 7.96, 6.83], [4.1, 5.13, 2.55], [6.6, 8.37, 2.63], [1.3, 6.4, 4.42], [3.96, 2.66, 7.55], [7.98, 6.34, 9.03], [10.19, 10.54, 5.74], [1.63, 5.04, 1.13], [3.81, 7.93, 7.1], [3.84, 2.93, 10.43], [5.24, 3.66, 4.94], [7.19, 3.32, 7.85], [2.27, 3.54, 3.53], [9.62, 5.72, 6.57], [6.5, 6.88, 6.54], [9.8, 8.08, 5.16], [6.35, 5.74, 3.48], [1.82, 1.57, 9.03], [7.88, 10.02, 4.29], [8.68, 8.55, 7.49], [8.04, 0.38, 8.43], [1.68, 4.85, 8.35], [4.38, 7.57, 4.23], [5.16, 0.98, 9.39], [3.54, 5.45, 6.02], [7.76, 6.52, 0.78], [9.79, 8.92, 2.45], [2.72, 10.7, 6.99], [1.78, 1.94, 5.54], [7.39, 3.18, 3.05], [6.91, 3.63, 10.67], [4.85, 2.52, 2.09], [4.98, 5.37, 9.05]], "Zn": [[6.63, 10.36, 9.65], [10.51, 4.47, 7.78], [1.95, 5.5, 2.96], [8.47, 4.89, 10.6], [7.88, 6.81, 2.69], [2.83, 0.25, 5.15], [10.73, 3.07, 0.15], [2.58, 3.33, 8.97], [8.37, 1.54, 4.05], [2.68, 7.31, 5.45], [6.48, 2.89, 6.11], [8.82, 7.67, 10.22], [2.26, 8.98, 8.04], [5.36, 5.88, 5.28]]}}, "density": {"method": "The volume that VASP's r²SCAN+rVV10 gave after the learned potential's quench.", "known_error": "It was 4% from the measured density (root mean square) in 45 oxide glasses and dense films.", "g_per_cm3": 5.77}, "thermal_conductivity": {"method": "Calculated by the harmonic theory of Allen and Feldman, in r²SCAN+rVV10 without spin, by our plane-wave PAW DFT code. That relaxed the cell's atoms again at its volume, to 0.003 eV/Å, and found its force constants by perturbation theory, at 500 eV and Γ. They were interpolated to 4×4×4 wavevectors, with the long-ranged forces of the Born charges. A mode's diffusivity sums its couplings to the others by the heat flux, and we gave that sum's delta function a Gaussian's standard deviation of 1 meV, which is four spacings of the lower half of the modes. The modes have Bose–Einstein statistics, and the structure is frozen at every temperature. Anharmonicity, the long free paths of sound waves, any electrons' heat and a film's interfaces are left out.", "known_error": "It usually reads low, and it failed its check on films. For about 55 bulk oxide glasses at room temperature, it gave a median 0.8 of the measured value, and 0.65 to 1.1 for eight in ten. About a quarter of those were measured as diffusivities, which we multiplied by our own heat capacities. For 19 oxide and nitride films the median was 0.8 too, but that range was 0.5 to 1.6, and it predicted the changes between one laboratory's films no better than assuming none. In–Zn and In–Ga–Zn oxides read 0.45 to 0.75, and no oxide of Hf or Zr could be checked. Other temperatures are nearly unchecked, and the cold values can be much lower still, as Si₃N₄'s was at 100 K.", "at_300_k_w_per_m_k": 0.76, "along_x_y_and_z_at_300_k_w_per_m_k": [0.761, 0.74, 0.778], "by_temperature_w_per_m_k": {"100 K": 0.436, "150 K": 0.568, "200 K": 0.657, "250 K": 0.718, "300 K": 0.76, "400 K": 0.811, "500 K": 0.839, "600 K": 0.855}}, "dielectric_response": {"method": "Perturbation theory in r²SCAN+rVV10 by our DFT code, on a shifted 2×2×2 mesh, with the ions' part from the harmonic modes at Γ. One soft mode can dominate that part in a cell.", "known_error": "These weren't themselves checked against measurements. In 356 oxide cells both constants were a median 2% above those of a method in VASP, whose static constant erred by about 25% against measured oxides. That one was 1.6 to 1.8 times too high for five of nine films with much La or Zr, and only 0.4 to 0.6 of the four highest measured constants, those of Nb₂O₅, SrTa₂O₆, LaLuO₃ and a bismuth borate.", "electronic_dielectric_constant": 3.98, "static_dielectric_constant": 12.3, "mean_born_charges_e": {"Ga": 2.9, "In": 3.15, "O": -2.04, "Zn": 2.11}}, "run_times": ["r²SCAN+rVV10 relaxation, perturbation theory with a field and Allen–Feldman sums in our DFT code (98 atoms): 599 s on 16 vCPUs (AMD EPYC)."]}